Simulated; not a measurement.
{"formula": "Rb2K2RuO4", "space_group": "C2/m", "property": "magnetic ordering temperature, exchange couplings and magnons", "method": {"name": "r²SCAN fit to collinear orders' energies, with a classical Monte Carlo", "program": "The DFT code and UppASD 6.0.2", "known_error": "On insulators in our tests, it came within a quarter of the measured ordering temperature for 8 of 17, and was mostly too high."}, "notes": ["These values belong to the calculated collinear order, which may well not be the real one, and another order would have others.", "The couplings are from the energies of collinear orders, with the relaxed crystal held. 20 runs were made, in cells of up to 36 atoms. The k-meshes have 30 to 72 points.", "The model leaves out anisotropy, which can hold a collinear order against a small gain.", "The Curie–Weiss temperature is much rougher than an ordering temperature, and can have the wrong sign where couplings compete.", "A coupling's neighbours are the number of such pairs that an atom of its first site has, on average.", "With the same couplings, quantum spins S would have mean-field and Curie–Weiss temperatures (S + 1)/S times as large as these classical ones.", "The remaining notes are on the crystal's structure and ground state.", "r²SCAN can choose the wrong magnetic order, or give one to a crystal that really has none."], "caution": "Some of these results are doubtful; see the notes after them.", "structure": {"cell": {"a": 9.158, "b": 6.342, "c": 6.399, "beta": 103.88}, "sites": [["Rb", "4i", 0.1897, 0, 0.5837], ["K", "4i", 0.3721, 0, 0.121], ["Ru", "2a", 0, 0, 0], ["O", "8j", 0.0977, 0.2107, 0.1933]], "relaxed_in": "r²SCAN", "starting_structure": "a calculated one, made by putting other elements into a structure from the Materials Project or the Crystallography Open Database and relaxing it with the learned potential PET-OMat"}, "values": {"neel_temperature_K": null, "mean_field_temperature_K": null, "curie_weiss_temperature_K": -1.1, "model_keeps_the_order": false, "magnon_bandwidth_meV": null, "mean_spins_with_what_they_induce_μB": {"Ru": 2.0}, "chief_couplings": [{"pair": "Ru–Ru", "distance_Å": 5.57, "neighbours": 4, "spins": "half opposed", "J_meV": 0.21}, {"pair": "Ru–Ru", "distance_Å": 6.34, "neighbours": 2, "spins": "opposed", "J_meV": -0.17}, {"pair": "Ru–Ru", "distance_Å": 6.4, "neighbours": 2, "spins": "opposed", "J_meV": -0.55}, {"pair": "Ru–Ru", "distance_Å": 7.61, "neighbours": 4, "spins": "half opposed", "J_meV": 0.08}, {"pair": "Ru–Ru", "distance_Å": 9.01, "neighbours": 4, "spins": "parallel", "J_meV": -0.01}, {"pair": "Ru–Ru", "distance_Å": 9.28, "neighbours": 4, "spins": "half opposed", "J_meV": 0.0}]}, "ground_state": {"method": "r²SCAN", "program": "dft", "energy_above_hull_meV_per_atom": 11, "magnetic_order": "antiferromagnetic", "kind_of_order_is_decided_in_this_method": false}, "notes_on_the_results": {"notes": ["They are fitted to E = −Σ J e·e over pairs of unit vectors, so a positive J favours parallel spins. There are 7 couplings, out to 9.3 Å, which take in those of longer bonds. Of the couplings, 1 is too small to tell from none, and taken as none. The fit misses the energies by 0.00 meV per spin, where those energies span 2.0 meV per spin.", "All of one atom's couplings add up to: Ru +1.40 meV. In such a sum each counts as positive where it favours this order. In the model, parallel spins lie 0.85 meV per spin above this order, with the structure held.", "Cooled in UppASD, the model ends in a spiral or canted state, 0.05 meV per spin below this order. That gain is 6.9% of the cooled state's energy. In that state the Ru–Ru pairs at 5.57 Å that are opposed in this order have a mean cosine of +0.37, and the Ru–Ru pairs at 5.57 Å that are parallel in this order have a mean cosine of +0.42.", "In a classical Monte Carlo (UppASD) the cooled state orders at 2.7 K, against 5.8 K in mean field. Since that state isn't the collinear order that was calculated, neither of its temperatures is given as a value.", "The remaining notes are on the crystal's structure and ground state.", "The magnetic order is undecided, since the lowest states are too close to rank with confidence.", "The gap depends on the order: in r²SCAN and on the same k-points, another state, with a net moment of 2.0 μB per formula unit, has a gap that is 0.13 eV narrower.", "Without a U, the gap in r²SCAN of a compound with moments on an open d shell can be several times too narrow.", "The ground state leaves out spin–orbit coupling, which is strong on Ru, and can change or remove the moments, and with them the order and any gap."]}, "run_times": {"this_property": ["r²SCAN single point, 20 runs (spin-polarised): from 9 s (18 atoms, 72 k-points) to 40 s (36 atoms, 36 k-points) on 16 vCPUs, summing to 6.4 min.", "UppASD, classical Heisenberg Monte Carlo temperature scan with the model's ground state (2 spins and 20 couplings per cell, supercells of some thousands of spins): 32 s on 16 vCPUs (AMD EPYC).", "Together these used 1.8 vCPU-hours."]}}